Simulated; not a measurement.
{"formula": "SrBi2SnS6", "space_group": "R3", "property": "band gap", "method": {"name": "HSE06, without phonons or spin–orbit coupling, but for the values that name the coupling", "program": "dft", "known_error": "In our tests on 56 compounds of Tl, Pb or Bi, HSE06 without spin–orbit coupling missed the measured gap by 0.5 eV on average, and was usually too wide."}, "notes": ["HSE06's band edges were sought on its k-mesh, at points where the ground state's bands lie at or near their edges, and where its own levels pointed to a narrower gap. So a place that symmetry doesn't fix is usually taken from those bands, and is only rough.", "The change that spin–orbit coupling makes to the gap is from HSE06 made self-consistent with it.", "In our tests on 16 gaps under 4 eV, HSE06 with the coupling was 0.2 eV narrower than measured on average, and it can be 1 eV narrower in an ionic crystal.", "Coordinates of k are in the reciprocal axes of the conventional cell."], "structure": {"cell": {"a": 7.027, "c": 18.532}, "sites": [["Sr", "3a", 0, 0, 0], ["Bi", "3a", 0, 0, 0.2047], ["Bi", "3a", 0, 0, 0.7132], ["Sn", "3a", 0, 0, 0.5136], ["S", "9b", 0.0382, 0.3371, 0.1102], ["S", "9b", 0.0629, 0.6836, 0.272]], "relaxed_in": "r²SCAN+rVV10", "starting_structure": "a calculated one from the Alexandria database"}, "values": {"band_gap_eV": 1.73, "gap_type": "indirect", "valence_top_at": "Γ", "conduction_bottom_at": "near k = (0.57, −0.39, 1.02)", "least_direct_gap_eV": 2.13, "least_direct_gap_at": "Γ", "band_gap_with_spin_orbit_eV": 1.31, "least_direct_gap_with_spin_orbit_eV": 1.46}, "ground_state": {"method": "r²SCAN+rVV10", "program": "dft", "energy_above_hull_meV_per_atom": 90, "band_gap_eV": 1.33, "band_gap_with_spin_orbit_eV": 1.04, "magnetic_order": "none"}, "run_times": {"this_property": ["HSE06 single point with band energies, 2 runs (10 atoms): 20 s (16 k-points, bands at 3 k-points) and 37 s (4×4×4 k-mesh, bands at 2 k-points) on 16 vCPUs (AMD EPYC).", "HSE06+SOC single point with band energies (10 atoms, 16 k-points, bands at 3 k-points): 2.1 min on 16 vCPUs (AMD EPYC).", "Together these used 49 vCPU-minutes."]}}